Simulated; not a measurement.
{"formula": "TlAuHfTe3", "space_group": "P2_1/m", "property": "Mössbauer parameters", "of": {"nucleus": "197Au"}, "method": {"name": "r²SCAN+rVV10", "program": "dft", "known_error": "Those of linear gold(I) were 11 to 38% too small, and those of square-planar gold(III) up to 1.9 mm/s off, most of all where the measured one is near zero."}, "notes": ["Spin–orbit coupling is left out, which can move the gradients at and beside Tl, Au, Hf and Te. In our tests it moved some heavy elements' by next to nothing, and Bi's in Bi₂Se₃ by over half.", "The remaining notes are on the crystal's structure and ground state.", "The ground state's two gaps alone don't show whether spin–orbit coupling has inverted the bands.", "Without spin–orbit coupling, a narrow gap in r²SCAN+rVV10 of a compound of Sb, Te, Hg or Tl can be too wide as well as too narrow.", "With spin–orbit coupling a gap in r²SCAN+rVV10 is usually too narrow, unless the bands are inverted, so it needn't be nearer the real one than the gap without."], "values": {"sites": {"Au": {"isomer_shift_mm_per_s": null, "quadrupole_splitting_mm_per_s": 0.43, "Vzz_1e21_V_per_m2": 3.77, "asymmetry": 0.72, "Vzz_axis": "at 66° to its shortest bond (to Te)"}}}, "structure": {"cell": {"a": 8.562, "b": 4.118, "c": 10.589, "beta": 110.67}, "sites": [["Tl", "2e", 0.2322, 0.25, 0.2112], ["Au", "2e", 0.4193, 0.25, 0.8925], ["Hf", "2e", 0.7944, 0.25, 0.3241], ["Te", "2e", 0.4236, 0.25, 0.6375], ["Te", "2e", 0.7758, 0.25, 0.0529], ["Te", "2e", 0.9454, 0.25, 0.6241]], "relaxed_in": "r²SCAN+rVV10", "starting_structure": "a calculated one from the Alexandria database"}, "ground_state": {"method": "r²SCAN+rVV10", "program": "dft", "energy_above_hull_meV_per_atom": 0, "magnetic_order": "none"}, "notes_on_the_results": {"notes": ["The parameters are for atoms at rest. Velocities are for the γ ray of 77.3 keV. The splitting has the sign of eQVzz, for the ground level's tabulated quadrupole moment Q of +547 mb (Stone, IAEA, INDC(NDS)-0833, 2021).", "At Au the isomer shift comes out as −0.32 mm/s.", "By Löwdin's projections in the DFT code, Au's d orbitals hold 9.72 electrons, and dxy + dx²−y² − (dxz + dyz)/2 − dz² is 0.00, with z along the axis of Vzz. These counts move charge from anions to cations, so they compare only between sites with like neighbours, and to about 0.03 electron. A positive imbalance makes Vzz more positive, but uneven p orbitals, which aren't counted, often outweigh it.", "The isomer shift is against a source in Pt, from the density at the nucleus by a straight line that is fitted to the measured shifts of 12 sites. It misses those by nearly a fifth of their range, so the shift isn't given as a value."]}, "run_times": {"this_property": ["r²SCAN+rVV10 single point with electric field gradients (12 atoms, 120 k-points): 69 s on 4 vCPUs (Intel Xeon).", "r²SCAN+rVV10 single point (12 atoms, 120 k-points): 26 s on 16 vCPUs (Intel Xeon).", "Together these used 12 vCPU-minutes."]}}